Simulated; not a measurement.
{"formula": "Na4Sc3NpSe8", "space_group": "R-3m", "property": "altermagnetism and spin splitting", "method": {"name": "r²SCAN", "program": "dft", "known_error": "Its classing of a given order agreed with a second analysis for all 137 antiferromagnets in our tests, so it is as sure as the calculated order and structure."}, "notes": ["These values belong to the calculated collinear order, which may well not be the real one, and another order would have others.", "The values leave out spin–orbit coupling.", "The remaining notes are on the crystal's structure and ground state.", "A partly filled 5f shell has several states in r²SCAN, and a calculation can end in one that is up to 0.1 eV per atom above the lowest, with another gap and another ranking of the magnetic orders.", "The moments on neptunium are the spins alone, without the orbital moment, which opposes the spin and is usually as large or larger. The real moments on neptunium, and their order, may be quite different, or they may vanish.", "r²SCAN puts the filled 5f levels of neptunium too high and the empty ones too low, so the real gap may be much wider than r²SCAN's.", "With spin–orbit coupling a gap in r²SCAN is usually too narrow, so it needn't be nearer the real one than the gap without.", "r²SCAN can choose the wrong magnetic order, or give one to a crystal that really has none."], "caution": "The crystal's structure or ground state is in some doubt; see the notes after the results.", "structure": {"cell": {"a": 8.03, "c": 20.691}, "sites": [["Na", "3a", 0, 0, 0], ["Na", "9e", 0.5, 0, 0], ["Sc", "9d", 0.5, 0, 0.5], ["Np", "3b", 0, 0, 0.5], ["Se", "6c", 0, 0, 0.2393], ["Se", "18h", 0.1586, 0.8414, 0.0916]], "relaxed_in": "r²SCAN", "starting_structure": "a calculated one from the Alexandria database"}, "values": {"is_altermagnet": false, "largest_spin_moment_within_a_sphere_μB": 3.66}, "ground_state": {"method": "r²SCAN", "program": "dft", "energy_above_hull_meV_per_atom": 18, "magnetic_order": "antiferromagnetic"}, "notes_on_the_results": {"notes": ["In the calculated order, spins are opposed in 2/3 of the Np–Np pairs at 8.03 Å and in 1/3 at 8.31 Å. The real crystal's pattern can be another.", "It isn't an altermagnet, since a translation takes one spin's atoms to the other's, which makes the two spins' bands the same at every k-point. None of the orders that were searched is one.", "The remaining notes are on the crystal's structure and ground state.", "The ground state's band edges weren't searched for again with spin–orbit coupling, so its gap with that may be too wide."]}}